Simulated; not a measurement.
{"formula": "MgGe4V2O12", "space_group": "P1", "property": "band gap", "method": {"name": "HSE06, without phonons or spin–orbit coupling", "program": "dft", "known_error": "In our tests on seven magnetic oxides of Ti or V, HSE06's gap was 0.9 to 2.2 eV wider than the measured one."}, "notes": ["Whether the gap is direct is judged in the zone of the magnetic cell, which is twice as large as the crystal's primitive cell and folds its bands.", "Excitations within a partly filled d shell can absorb light far below this gap.", "The remaining notes are on the crystal's structure and ground state.", "r²SCAN+U can choose the wrong magnetic order, or give one to a crystal that really has none.", "With a U, an order of the d orbitals can distort a crystal far more than it really does."], "values": {"band_gap_eV": 3.24, "gap_type": "indirect", "least_direct_gap_eV": 3.32, "sizes_of_the_largest_moments_within_atomic_spheres_μB": {"V": 1.51}}, "structure": {"cell": {"a": 5.447, "b": 6.728, "c": 6.856, "alpha": 79.92, "beta": 73.41, "gamma": 72.31}, "sites": [["Mg", "1a", 0, 0, 0], ["Ge", "1a", 0.015, 0.5361, 0.8825], ["Ge", "1a", 0.5063, 0.3515, 0.0747], ["Ge", "1a", 0.5114, 0.9056, 0.6636], ["Ge", "1a", 0.9801, 0.1095, 0.4798], ["V", "1a", 0.4961, 0.8162, 0.187], ["V", "1a", 0.9892, 0.6307, 0.3668], ["O", "1a", 0.0114, 0.3475, 0.3502], ["O", "1a", 0.0859, 0.9258, 0.2951], ["O", "1a", 0.1583, 0.0299, 0.6712], ["O", "1a", 0.3501, 0.4173, 0.8725], ["O", "1a", 0.3938, 0.544, 0.2454], ["O", "1a", 0.4079, 0.8481, 0.9273], ["O", "1a", 0.583, 0.084, 0.1442], ["O", "1a", 0.6043, 0.7594, 0.451], ["O", "1a", 0.6507, 0.1177, 0.6049], ["O", "1a", 0.8545, 0.332, 0.9607], ["O", "1a", 0.9045, 0.7121, 0.0718], ["O", "1a", 0.9379, 0.6733, 0.6617]], "relaxed_in": "r²SCAN+U (U = 1 eV on V)", "starting_structure": "a calculated one from the Materials Project"}, "ground_state": {"method": "r²SCAN+U", "program": "dft", "energy_above_hull_meV_per_atom": 43, "band_gap_eV": 1.67, "magnetic_order": "antiferromagnetic"}, "notes_on_the_results": {"notes": ["The remaining notes are on the crystal's structure and ground state.", "The crystal's relaxation began in space group C2 with 19 atoms in the primitive cell, and didn't keep that symmetry."]}, "run_times": {"this_property": ["HSE06 single point with band energies (38 atoms, 18 k-points, bands at 7 k-points, spin-polarised): 3.4 min on 16 vCPUs (AMD EPYC 9R45)."]}}